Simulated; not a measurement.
{"series": "A free film of wurtzite (P6₃mc) AlN with (11-20) faces, 10 layers of cations thick, at its crystal's own lattice, with both faces ended alike", "what_changes": "the ending", "about": "These values are gathered from the members' own records, and the series may have further members that aren't given here. A pair of members is compared in the methods that have both. The methods disagree on it if two put it in opposite orders, each by more than any stated margin, and it's otherwise too close to tell if one is within that margin. Signs are counted likewise. A percentage is null where the mean size is within the margin. Agreement between methods doesn't show that they're right.", "quantities": [{"quantity": "the film's gap, in eV", "methods_and_checks": [{"for": ["bare"], "about": "Single points, in VASP unless another code is named, on r²SCAN+rVV10 structures that the learned potential PET-MAD searched, at 0 K with static nuclei. One-shot HSE06 is HSE06's energy and levels on r²SCAN+rVV10's orbitals, without self-consistency. The crystals' ionisation energies in HSE06, one-shot or self-consistent, against 9 from photoemission on oxides and GaN: 7% off on average (our mark is 10%), and 3 are too large in size; the changes between them are 71% off (mark 50%), and 24 of 27 go the right way. This missed our marks. A search with twice the effort, from another seed, found a lower form, by over 0.02 J/m², in 0 of 40 bare films that keep their phase. The largest gain was 0.00 J/m², or 0% of their mean surface energy. The records give the forms so found, but a film with no such start may have missed as much. One-shot gaps are wider than self-consistent ones by 10% in TiO2, 32% in CeO2, and within 5% of them in our other compounds that had both."}, {"for": ["1 × (H2O taken up) on each face", "3 × (H2O taken up) on each face", "4 × (H2O taken up) on each face", "1 × (HF taken up) on each face", "3 × (HF taken up) on each face", "1 × (HCl taken up) on each face", "1 × (NH3 taken up) on each face"], "about": "Single points, in VASP unless another code is named, on r²SCAN+rVV10 structures that the learned potential PET-MAD searched, at 0 K with static nuclei. One-shot HSE06 is HSE06's energy and levels on r²SCAN+rVV10's orbitals, without self-consistency. The crystals' ionisation energies in HSE06, one-shot or self-consistent, against 9 from photoemission on oxides and GaN: 7% off on average (our mark is 10%), and 3 are too large in size; the changes between them are 71% off (mark 50%), and 24 of 27 go the right way. This missed our marks. A search with twice the effort, from another seed, found a lower form, by over 0.02 J/m², in 3 of 34 films with an ending or moved ions that keep their phase. The largest gain was 0.09 J/m², or 8% of their mean surface energy. The records give the forms so found, but a film with no such start may have missed as much. With hydrogen on the faces, the levels depend on which of several nearly tied arrangements is lowest. In 33 of our first 94 watered films with several forms, those within 0.1 eV of each other differed by over 0.5 eV in the vacuum's step, and by up to 1.9 eV, or 30% of an ionisation energy. One-shot gaps are wider than self-consistent ones by 10% in TiO2, 32% in CeO2, and within 5% of them in our other compounds that had both."}], "members": [{"member": "bare", "r²SCAN+rVV10": 3.72, "one-shot HSE06": 4.45}, {"member": "1 × (H2O taken up) on each face", "r²SCAN+rVV10": 2.8, "one-shot HSE06": 3.72}, {"member": "3 × (H2O taken up) on each face", "r²SCAN+rVV10": 4.36, "one-shot HSE06": 5.24}, {"member": "4 × (H2O taken up) on each face", "note": "Some of its molecules are on no cation, and its levels depend on how those are turned, so they aren't compared."}, {"member": "1 × (HF taken up) on each face", "r²SCAN+rVV10": 3.6, "one-shot HSE06": 4.4}, {"member": "3 × (HF taken up) on each face", "note": "It was cut through a plane of cations, which left at least one face grooved or stepped, with its outer plane only partly filled. Its layers here are equal groups of cations in order of their heights as cut, and one may span two planes. It lies on another cut of the crystal than the one that breaks the fewest bonds, on which it ended higher or left its phase. Like films may lie on either cut, and a difference between them can be mainly due to that. The bare film that its change counts from lies on another cut of the crystal, so that change includes rearranging the film from one cut to the other.", "r²SCAN+rVV10": 5.03, "one-shot HSE06": 5.77}, {"member": "1 × (HCl taken up) on each face", "r²SCAN+rVV10": 3.45, "one-shot HSE06": 4.28}, {"member": "1 × (NH3 taken up) on each face", "r²SCAN+rVV10": 3.36, "one-shot HSE06": 4.25}], "agreement": {"margin": 0.05, "one-shot HSE06 against r²SCAN+rVV10": {"on_each_member's_sign": {"agree": 7, "disagree": 0}, "on_each_pair's_order": {"agree": 19, "disagree": 0, "too_close_to_tell": 2}, "mean_difference": 0.827, "mean_absolute_difference_as_percent_of_the_mean_size": 22.0, "mean_absolute_difference_in_changes_between_members_as_percent_of_their_mean_size": 10.6}}}, {"quantity": "the crystal's ionisation energy through the film's faces, as their mean, in eV", "methods_and_checks": [{"for": ["bare"], "about": "Single points, in VASP unless another code is named, on r²SCAN+rVV10 structures that the learned potential PET-MAD searched, at 0 K with static nuclei. One-shot HSE06 is HSE06's energy and levels on r²SCAN+rVV10's orbitals, without self-consistency. The crystals' ionisation energies in HSE06, one-shot or self-consistent, against 9 from photoemission on oxides and GaN: 7% off on average (our mark is 10%), and 3 are too large in size; the changes between them are 71% off (mark 50%), and 24 of 27 go the right way. This missed our marks. A search with twice the effort, from another seed, found a lower form, by over 0.02 J/m², in 0 of 40 bare films that keep their phase. The largest gain was 0.00 J/m², or 0% of their mean surface energy. The records give the forms so found, but a film with no such start may have missed as much. One-shot gaps are wider than self-consistent ones by 10% in TiO2, 32% in CeO2, and within 5% of them in our other compounds that had both."}, {"for": ["1 × (H2O taken up) on each face", "3 × (H2O taken up) on each face", "4 × (H2O taken up) on each face", "1 × (HF taken up) on each face", "3 × (HF taken up) on each face", "1 × (HCl taken up) on each face", "1 × (NH3 taken up) on each face"], "about": "Single points, in VASP unless another code is named, on r²SCAN+rVV10 structures that the learned potential PET-MAD searched, at 0 K with static nuclei. One-shot HSE06 is HSE06's energy and levels on r²SCAN+rVV10's orbitals, without self-consistency. The crystals' ionisation energies in HSE06, one-shot or self-consistent, against 9 from photoemission on oxides and GaN: 7% off on average (our mark is 10%), and 3 are too large in size; the changes between them are 71% off (mark 50%), and 24 of 27 go the right way. This missed our marks. A search with twice the effort, from another seed, found a lower form, by over 0.02 J/m², in 3 of 34 films with an ending or moved ions that keep their phase. The largest gain was 0.09 J/m², or 8% of their mean surface energy. The records give the forms so found, but a film with no such start may have missed as much. With hydrogen on the faces, the levels depend on which of several nearly tied arrangements is lowest. In 33 of our first 94 watered films with several forms, those within 0.1 eV of each other differed by over 0.5 eV in the vacuum's step, and by up to 1.9 eV, or 30% of an ionisation energy. One-shot gaps are wider than self-consistent ones by 10% in TiO2, 32% in CeO2, and within 5% of them in our other compounds that had both."}], "members": [{"member": "bare", "r²SCAN+rVV10": 6.22, "one-shot HSE06": 6.78}, {"member": "1 × (H2O taken up) on each face", "r²SCAN+rVV10": 6.37, "one-shot HSE06": 6.93}, {"member": "3 × (H2O taken up) on each face", "r²SCAN+rVV10": 6.2, "one-shot HSE06": 6.77}, {"member": "4 × (H2O taken up) on each face", "note": "Some of its molecules are on no cation, and its levels depend on how those are turned, so they aren't compared."}, {"member": "1 × (HF taken up) on each face", "r²SCAN+rVV10": 7.31, "one-shot HSE06": 7.87}, {"member": "3 × (HF taken up) on each face", "note": "It was cut through a plane of cations, which left at least one face grooved or stepped, with its outer plane only partly filled. Its layers here are equal groups of cations in order of their heights as cut, and one may span two planes. It lies on another cut of the crystal than the one that breaks the fewest bonds, on which it ended higher or left its phase. Like films may lie on either cut, and a difference between them can be mainly due to that. The bare film that its change counts from lies on another cut of the crystal, so that change includes rearranging the film from one cut to the other.", "r²SCAN+rVV10": 8.03, "one-shot HSE06": 8.59}, {"member": "1 × (HCl taken up) on each face", "r²SCAN+rVV10": 7.7, "one-shot HSE06": 8.27}, {"member": "1 × (NH3 taken up) on each face", "r²SCAN+rVV10": 5.94, "one-shot HSE06": 6.51}], "agreement": {"margin": 0.05, "one-shot HSE06 against r²SCAN+rVV10": {"on_each_member's_sign": {"agree": 7, "disagree": 0}, "on_each_pair's_order": {"agree": 20, "disagree": 0, "too_close_to_tell": 1}, "mean_difference": 0.564, "mean_absolute_difference_as_percent_of_the_mean_size": 8.3, "mean_absolute_difference_in_changes_between_members_as_percent_of_their_mean_size": 0.6}}}, {"quantity": "the mean surface stress, in N/m", "methods_and_checks": [{"for": ["bare"], "about": "Single points, in VASP unless another code is named, on r²SCAN+rVV10 structures that the learned potential PET-MAD searched, at 0 K with static nuclei. One-shot HSE06 is HSE06's energy and levels on r²SCAN+rVV10's orbitals, without self-consistency. It hasn't been checked against measurements. A search with twice the effort, from another seed, found a lower form, by over 0.02 J/m², in 0 of 40 bare films that keep their phase. The largest gain was 0.00 J/m², or 0% of their mean surface energy. The records give the forms so found, but a film with no such start may have missed as much."}, {"for": ["1 × (H2O taken up) on each face", "3 × (H2O taken up) on each face", "4 × (H2O taken up) on each face", "1 × (HF taken up) on each face", "3 × (HF taken up) on each face", "1 × (HCl taken up) on each face", "1 × (NH3 taken up) on each face"], "about": "Single points, in VASP unless another code is named, on r²SCAN+rVV10 structures that the learned potential PET-MAD searched, at 0 K with static nuclei. One-shot HSE06 is HSE06's energy and levels on r²SCAN+rVV10's orbitals, without self-consistency. It hasn't been checked against measurements. A search with twice the effort, from another seed, found a lower form, by over 0.02 J/m², in 3 of 34 films with an ending or moved ions that keep their phase. The largest gain was 0.09 J/m², or 8% of their mean surface energy. The records give the forms so found, but a film with no such start may have missed as much."}], "members": [{"member": "bare", "r²SCAN+rVV10": -0.79}, {"member": "1 × (H2O taken up) on each face", "r²SCAN+rVV10": -0.25}, {"member": "3 × (H2O taken up) on each face", "r²SCAN+rVV10": -0.03}, {"member": "4 × (H2O taken up) on each face", "note": "Some of its molecules are on no cation, and its levels depend on how those are turned, so they aren't compared.", "r²SCAN+rVV10": 0.39}, {"member": "1 × (HF taken up) on each face", "r²SCAN+rVV10": -1.14}, {"member": "3 × (HF taken up) on each face", "note": "It was cut through a plane of cations, which left at least one face grooved or stepped, with its outer plane only partly filled. Its layers here are equal groups of cations in order of their heights as cut, and one may span two planes. It lies on another cut of the crystal than the one that breaks the fewest bonds, on which it ended higher or left its phase. Like films may lie on either cut, and a difference between them can be mainly due to that. The bare film that its change counts from lies on another cut of the crystal, so that change includes rearranging the film from one cut to the other.", "r²SCAN+rVV10": -3.13}, {"member": "1 × (HCl taken up) on each face", "r²SCAN+rVV10": -1.62}, {"member": "1 × (NH3 taken up) on each face", "r²SCAN+rVV10": -1.06}]}, {"quantity": "the polar shift in the film's middle, as a percentage of the crystal's", "methods_and_checks": [{"for": ["bare"], "about": "Single points, in VASP unless another code is named, on r²SCAN+rVV10 structures that the learned potential PET-MAD searched, at 0 K with static nuclei. One-shot HSE06 is HSE06's energy and levels on r²SCAN+rVV10's orbitals, without self-consistency. It hasn't been checked against measurements. A search with twice the effort, from another seed, found a lower form, by over 0.02 J/m², in 0 of 40 bare films that keep their phase. The largest gain was 0.00 J/m², or 0% of their mean surface energy. The records give the forms so found, but a film with no such start may have missed as much."}, {"for": ["1 × (H2O taken up) on each face", "3 × (H2O taken up) on each face", "4 × (H2O taken up) on each face", "1 × (HF taken up) on each face", "3 × (HF taken up) on each face", "1 × (HCl taken up) on each face", "1 × (NH3 taken up) on each face"], "about": "Single points, in VASP unless another code is named, on r²SCAN+rVV10 structures that the learned potential PET-MAD searched, at 0 K with static nuclei. One-shot HSE06 is HSE06's energy and levels on r²SCAN+rVV10's orbitals, without self-consistency. It hasn't been checked against measurements. A search with twice the effort, from another seed, found a lower form, by over 0.02 J/m², in 3 of 34 films with an ending or moved ions that keep their phase. The largest gain was 0.09 J/m², or 8% of their mean surface energy. The records give the forms so found, but a film with no such start may have missed as much. With hydrogen on the faces, the levels depend on which of several nearly tied arrangements is lowest. In 33 of our first 94 watered films with several forms, those within 0.1 eV of each other differed by over 0.5 eV in the vacuum's step, and by up to 1.9 eV, or 30% of an ionisation energy."}], "members": [{"member": "bare", "r²SCAN+rVV10": 100.0}, {"member": "1 × (H2O taken up) on each face", "r²SCAN+rVV10": 100.0}, {"member": "3 × (H2O taken up) on each face", "r²SCAN+rVV10": 100.0}, {"member": "4 × (H2O taken up) on each face", "note": "Some of its molecules are on no cation, and its levels depend on how those are turned, so they aren't compared.", "r²SCAN+rVV10": 100.0}, {"member": "1 × (HF taken up) on each face", "r²SCAN+rVV10": 100.0}, {"member": "3 × (HF taken up) on each face", "note": "It was cut through a plane of cations, which left at least one face grooved or stepped, with its outer plane only partly filled. Its layers here are equal groups of cations in order of their heights as cut, and one may span two planes. It lies on another cut of the crystal than the one that breaks the fewest bonds, on which it ended higher or left its phase. Like films may lie on either cut, and a difference between them can be mainly due to that. The bare film that its change counts from lies on another cut of the crystal, so that change includes rearranging the film from one cut to the other.", "r²SCAN+rVV10": 100.0}, {"member": "1 × (HCl taken up) on each face", "r²SCAN+rVV10": 100.0}, {"member": "1 × (NH3 taken up) on each face", "r²SCAN+rVV10": 100.0}]}, {"quantity": "the mean surface energy of its two faces, against free H2O at 0 K, in J/m²", "methods_and_checks": ["Single points, in VASP unless another code is named, on r²SCAN+rVV10 structures that the learned potential PET-MAD searched, at 0 K with static nuclei. One-shot HSE06 is HSE06's energy and levels on r²SCAN+rVV10's orbitals, without self-consistency. r²SCAN+rVV10's adsorption energies of water, with no vibrations, against 10 heats measured on oxides' powders: 39% off on average (our mark is 25%), and 10 are too large in size; the changes between them are 59% off (mark 50%), and 26 of 33 go the right way. This missed our marks. r²SCAN+rVV10's adsorption energies of water and ammonia, with no vibrations, against 6 from thermal desorption off single faces of TiO2 and MgO: 24% off on average (our mark is 25%), and 5 are too large in size; the changes between them are 40% off (mark 50%), and 6 of 6 go the right way. This met our marks. r²SCAN+rVV10's surface energies with water, against 7 measured on powders: 62% off on average (our mark is 25%), and 0 are too large in size; the changes between them are 92% off (mark 50%), and 13 of 17 go the right way. This missed our marks. A search with twice the effort, from another seed, found a lower form, by over 0.02 J/m², in 3 of 34 films with an ending or moved ions that keep their phase. The largest gain was 0.09 J/m², or 8% of their mean surface energy. The records give the forms so found, but a film with no such start may have missed as much."], "members": [{"member": "1 × (H2O taken up) on each face", "r²SCAN+rVV10": 0.909, "r²SCAN": 0.77, "PBEsol": 0.821, "LDA": 0.761, "one-shot HSE06": 0.826}, {"member": "3 × (H2O taken up) on each face", "r²SCAN+rVV10": -2.424, "r²SCAN": -2.449, "PBEsol": -2.166, "LDA": -2.631, "one-shot HSE06": -2.116}, {"member": "4 × (H2O taken up) on each face", "note": "Some of its molecules are on no cation, and its levels depend on how those are turned, so they aren't compared.", "r²SCAN+rVV10": -2.843, "r²SCAN": -2.767, "PBEsol": -2.524, "LDA": -3.17, "one-shot HSE06": -2.329}], "agreement": {"margin": 0.02, "all methods": {"on_each_member's_sign": {"agree": 3, "disagree": 0}, "on_each_pair's_order": {"agree": 3, "disagree": 0}}, "r²SCAN against r²SCAN+rVV10": {"on_each_member's_sign": {"agree": 3, "disagree": 0}, "on_each_pair's_order": {"agree": 3, "disagree": 0}, "mean_difference": -0.0293, "mean_absolute_difference_as_percent_of_the_mean_size": 3.9, "mean_absolute_difference_in_changes_between_members_as_percent_of_their_mean_size": 5.7}, "PBEsol against r²SCAN+rVV10": {"on_each_member's_sign": {"agree": 3, "disagree": 0}, "on_each_pair's_order": {"agree": 3, "disagree": 0}, "mean_difference": 0.163, "mean_absolute_difference_as_percent_of_the_mean_size": 10.8, "mean_absolute_difference_in_changes_between_members_as_percent_of_their_mean_size": 10.8}, "LDA against r²SCAN+rVV10": {"on_each_member's_sign": {"agree": 3, "disagree": 0}, "on_each_pair's_order": {"agree": 3, "disagree": 0}, "mean_difference": -0.227, "mean_absolute_difference_as_percent_of_the_mean_size": 11.0, "mean_absolute_difference_in_changes_between_members_as_percent_of_their_mean_size": 4.8}, "one-shot HSE06 against r²SCAN+rVV10": {"on_each_member's_sign": {"agree": 3, "disagree": 0}, "on_each_pair's_order": {"agree": 3, "disagree": 0}, "mean_difference": 0.246, "mean_absolute_difference_as_percent_of_the_mean_size": 14.7, "mean_absolute_difference_in_changes_between_members_as_percent_of_their_mean_size": 15.9}}}, {"quantity": "the film's energy over the compound's usual crystal, against free H2O at 0 K, in meV per cation", "methods_and_checks": ["Single points, in VASP unless another code is named, on r²SCAN+rVV10 structures that the learned potential PET-MAD searched, at 0 K with static nuclei. One-shot HSE06 is HSE06's energy and levels on r²SCAN+rVV10's orbitals, without self-consistency. r²SCAN+rVV10's adsorption energies of water, with no vibrations, against 10 heats measured on oxides' powders: 39% off on average (our mark is 25%), and 10 are too large in size; the changes between them are 59% off (mark 50%), and 26 of 33 go the right way. This missed our marks. r²SCAN+rVV10's adsorption energies of water and ammonia, with no vibrations, against 6 from thermal desorption off single faces of TiO2 and MgO: 24% off on average (our mark is 25%), and 5 are too large in size; the changes between them are 40% off (mark 50%), and 6 of 6 go the right way. This met our marks. r²SCAN+rVV10's surface energies with water, against 7 measured on powders: 62% off on average (our mark is 25%), and 0 are too large in size; the changes between them are 92% off (mark 50%), and 13 of 17 go the right way. This missed our marks. A search with twice the effort, from another seed, found a lower form, by over 0.02 J/m², in 3 of 34 films with an ending or moved ions that keep their phase. The largest gain was 0.09 J/m², or 8% of their mean surface energy. The records give the forms so found, but a film with no such start may have missed as much."], "members": [{"member": "1 × (H2O taken up) on each face", "r²SCAN+rVV10": 151.4, "r²SCAN": 128.2, "PBEsol": 136.7, "LDA": 126.7, "one-shot HSE06": 137.6}, {"member": "3 × (H2O taken up) on each face", "r²SCAN+rVV10": -404.0, "r²SCAN": -408.2, "PBEsol": -360.9, "LDA": -438.5, "one-shot HSE06": -352.5}, {"member": "4 × (H2O taken up) on each face", "note": "Some of its molecules are on no cation, and its levels depend on how those are turned, so they aren't compared.", "r²SCAN+rVV10": -473.7, "r²SCAN": -461.1, "PBEsol": -420.6, "LDA": -528.2, "one-shot HSE06": -388.1}], "agreement": {"margin": 3.0, "all methods": {"on_each_member's_sign": {"agree": 3, "disagree": 0}, "on_each_pair's_order": {"agree": 3, "disagree": 0}}, "r²SCAN against r²SCAN+rVV10": {"on_each_member's_sign": {"agree": 3, "disagree": 0}, "on_each_pair's_order": {"agree": 3, "disagree": 0}, "mean_difference": -4.93, "mean_absolute_difference_as_percent_of_the_mean_size": 3.9, "mean_absolute_difference_in_changes_between_members_as_percent_of_their_mean_size": 5.7}, "PBEsol against r²SCAN+rVV10": {"on_each_member's_sign": {"agree": 3, "disagree": 0}, "on_each_pair's_order": {"agree": 3, "disagree": 0}, "mean_difference": 27.2, "mean_absolute_difference_as_percent_of_the_mean_size": 10.8, "mean_absolute_difference_in_changes_between_members_as_percent_of_their_mean_size": 10.8}, "LDA against r²SCAN+rVV10": {"on_each_member's_sign": {"agree": 3, "disagree": 0}, "on_each_pair's_order": {"agree": 3, "disagree": 0}, "mean_difference": -37.9, "mean_absolute_difference_as_percent_of_the_mean_size": 11.0, "mean_absolute_difference_in_changes_between_members_as_percent_of_their_mean_size": 4.8}, "one-shot HSE06 against r²SCAN+rVV10": {"on_each_member's_sign": {"agree": 3, "disagree": 0}, "on_each_pair's_order": {"agree": 3, "disagree": 0}, "mean_difference": 41.1, "mean_absolute_difference_as_percent_of_the_mean_size": 14.7, "mean_absolute_difference_in_changes_between_members_as_percent_of_their_mean_size": 15.9}}}, {"quantity": "the energy of the change from the bare film, against free H2O at 0 K, in eV for each (H2O taken up)", "methods_and_checks": ["Single points, in VASP unless another code is named, on r²SCAN+rVV10 structures that the learned potential PET-MAD searched, at 0 K with static nuclei. One-shot HSE06 is HSE06's energy and levels on r²SCAN+rVV10's orbitals, without self-consistency. r²SCAN+rVV10's adsorption energies of water, with no vibrations, against 10 heats measured on oxides' powders: 39% off on average (our mark is 25%), and 10 are too large in size; the changes between them are 59% off (mark 50%), and 26 of 33 go the right way. This missed our marks. r²SCAN+rVV10's adsorption energies of water and ammonia, with no vibrations, against 6 from thermal desorption off single faces of TiO2 and MgO: 24% off on average (our mark is 25%), and 5 are too large in size; the changes between them are 40% off (mark 50%), and 6 of 6 go the right way. This met our marks. r²SCAN+rVV10's surface energies with water, against 7 measured on powders: 62% off on average (our mark is 25%), and 0 are too large in size; the changes between them are 92% off (mark 50%), and 13 of 17 go the right way. This missed our marks. A search with twice the effort, from another seed, found a lower form, by over 0.02 J/m², in 3 of 34 films with an ending or moved ions that keep their phase. The largest gain was 0.09 J/m², or 8% of their mean surface energy. The records give the forms so found, but a film with no such start may have missed as much."], "members": [{"member": "1 × (H2O taken up) on each face", "r²SCAN+rVV10": -3.057, "r²SCAN": -2.954, "PBEsol": -2.706, "LDA": -3.033, "one-shot HSE06": -2.711}, {"member": "3 × (H2O taken up) on each face", "r²SCAN+rVV10": -2.87, "r²SCAN": -2.773, "PBEsol": -2.561, "LDA": -2.895, "one-shot HSE06": -2.538}, {"member": "4 × (H2O taken up) on each face", "note": "Some of its molecules are on no cation, and its levels depend on how those are turned, so they aren't compared.", "r²SCAN+rVV10": -2.327, "r²SCAN": -2.212, "PBEsol": -2.07, "LDA": -2.395, "one-shot HSE06": -1.992}], "agreement": {"margin": 0.03, "all methods": {"on_each_member's_sign": {"agree": 3, "disagree": 0}, "on_each_pair's_order": {"agree": 3, "disagree": 0}}, "r²SCAN against r²SCAN+rVV10": {"on_each_member's_sign": {"agree": 3, "disagree": 0}, "on_each_pair's_order": {"agree": 3, "disagree": 0}, "mean_difference": 0.105, "mean_absolute_difference_as_percent_of_the_mean_size": 3.8, "mean_absolute_difference_in_changes_between_members_as_percent_of_their_mean_size": 2.5}, "PBEsol against r²SCAN+rVV10": {"on_each_member's_sign": {"agree": 3, "disagree": 0}, "on_each_pair's_order": {"agree": 3, "disagree": 0}, "mean_difference": 0.306, "mean_absolute_difference_as_percent_of_the_mean_size": 11.1, "mean_absolute_difference_in_changes_between_members_as_percent_of_their_mean_size": 12.9}, "LDA against r²SCAN+rVV10": {"on_each_member's_sign": {"agree": 3, "disagree": 0}, "on_each_pair's_order": {"agree": 3, "disagree": 0}, "mean_difference": -0.023, "mean_absolute_difference_as_percent_of_the_mean_size": 1.4, "mean_absolute_difference_in_changes_between_members_as_percent_of_their_mean_size": 12.6}, "one-shot HSE06 against r²SCAN+rVV10": {"on_each_member's_sign": {"agree": 3, "disagree": 0}, "on_each_pair's_order": {"agree": 3, "disagree": 0}, "mean_difference": 0.338, "mean_absolute_difference_as_percent_of_the_mean_size": 12.3, "mean_absolute_difference_in_changes_between_members_as_percent_of_their_mean_size": 1.9}}}, {"quantity": "the mean surface energy of its two faces, against free HF at 0 K, in J/m²", "methods_and_checks": ["Single points, in VASP unless another code is named, on r²SCAN+rVV10 structures that the learned potential PET-MAD searched, at 0 K with static nuclei. One-shot HSE06 is HSE06's energy and levels on r²SCAN+rVV10's orbitals, without self-consistency. It hasn't been checked against measurements. A search with twice the effort, from another seed, found a lower form, by over 0.02 J/m², in 3 of 34 films with an ending or moved ions that keep their phase. The largest gain was 0.09 J/m², or 8% of their mean surface energy. The records give the forms so found, but a film with no such start may have missed as much."], "members": [{"member": "1 × (HF taken up) on each face", "r²SCAN+rVV10": 0.792, "r²SCAN": 0.638, "PBEsol": 0.676, "LDA": 0.64, "one-shot HSE06": 0.662}, {"member": "3 × (HF taken up) on each face", "note": "It was cut through a plane of cations, which left at least one face grooved or stepped, with its outer plane only partly filled. Its layers here are equal groups of cations in order of their heights as cut, and one may span two planes. It lies on another cut of the crystal than the one that breaks the fewest bonds, on which it ended higher or left its phase. Like films may lie on either cut, and a difference between them can be mainly due to that. The bare film that its change counts from lies on another cut of the crystal, so that change includes rearranging the film from one cut to the other.", "r²SCAN+rVV10": -2.192, "r²SCAN": -2.23, "PBEsol": -1.955, "LDA": -2.425, "one-shot HSE06": -1.922}], "agreement": {"margin": 0.02, "all methods": {"on_each_member's_sign": {"agree": 2, "disagree": 0}, "on_each_pair's_order": {"agree": 1, "disagree": 0}}, "r²SCAN against r²SCAN+rVV10": {"on_each_member's_sign": {"agree": 2, "disagree": 0}, "on_each_pair's_order": {"agree": 1, "disagree": 0}, "mean_difference": -0.096, "mean_absolute_difference_as_percent_of_the_mean_size": 6.4, "mean_absolute_difference_in_changes_between_members_as_percent_of_their_mean_size": 3.9}, "PBEsol against r²SCAN+rVV10": {"on_each_member's_sign": {"agree": 2, "disagree": 0}, "on_each_pair's_order": {"agree": 1, "disagree": 0}, "mean_difference": 0.0605, "mean_absolute_difference_as_percent_of_the_mean_size": 11.8, "mean_absolute_difference_in_changes_between_members_as_percent_of_their_mean_size": 11.8}, "LDA against r²SCAN+rVV10": {"on_each_member's_sign": {"agree": 2, "disagree": 0}, "on_each_pair's_order": {"agree": 1, "disagree": 0}, "mean_difference": -0.192, "mean_absolute_difference_as_percent_of_the_mean_size": 12.9, "mean_absolute_difference_in_changes_between_members_as_percent_of_their_mean_size": 2.7}, "one-shot HSE06 against r²SCAN+rVV10": {"on_each_member's_sign": {"agree": 2, "disagree": 0}, "on_each_pair's_order": {"agree": 1, "disagree": 0}, "mean_difference": 0.07, "mean_absolute_difference_as_percent_of_the_mean_size": 13.4, "mean_absolute_difference_in_changes_between_members_as_percent_of_their_mean_size": 13.4}}}, {"quantity": "the film's energy over the compound's usual crystal, against free HF at 0 K, in meV per cation", "methods_and_checks": ["Single points, in VASP unless another code is named, on r²SCAN+rVV10 structures that the learned potential PET-MAD searched, at 0 K with static nuclei. One-shot HSE06 is HSE06's energy and levels on r²SCAN+rVV10's orbitals, without self-consistency. It hasn't been checked against measurements. A search with twice the effort, from another seed, found a lower form, by over 0.02 J/m², in 3 of 34 films with an ending or moved ions that keep their phase. The largest gain was 0.09 J/m², or 8% of their mean surface energy. The records give the forms so found, but a film with no such start may have missed as much."], "members": [{"member": "1 × (HF taken up) on each face", "r²SCAN+rVV10": 132.0, "r²SCAN": 106.4, "PBEsol": 112.7, "LDA": 106.7, "one-shot HSE06": 110.3}, {"member": "3 × (HF taken up) on each face", "note": "It was cut through a plane of cations, which left at least one face grooved or stepped, with its outer plane only partly filled. Its layers here are equal groups of cations in order of their heights as cut, and one may span two planes. It lies on another cut of the crystal than the one that breaks the fewest bonds, on which it ended higher or left its phase. Like films may lie on either cut, and a difference between them can be mainly due to that. The bare film that its change counts from lies on another cut of the crystal, so that change includes rearranging the film from one cut to the other.", "r²SCAN+rVV10": -365.3, "r²SCAN": -371.7, "PBEsol": -325.7, "LDA": -404.1, "one-shot HSE06": -320.3}], "agreement": {"margin": 3.0, "all methods": {"on_each_member's_sign": {"agree": 2, "disagree": 0}, "on_each_pair's_order": {"agree": 1, "disagree": 0}}, "r²SCAN against r²SCAN+rVV10": {"on_each_member's_sign": {"agree": 2, "disagree": 0}, "on_each_pair's_order": {"agree": 1, "disagree": 0}, "mean_difference": -16.0, "mean_absolute_difference_as_percent_of_the_mean_size": 6.4, "mean_absolute_difference_in_changes_between_members_as_percent_of_their_mean_size": 3.9}, "PBEsol against r²SCAN+rVV10": {"on_each_member's_sign": {"agree": 2, "disagree": 0}, "on_each_pair's_order": {"agree": 1, "disagree": 0}, "mean_difference": 10.2, "mean_absolute_difference_as_percent_of_the_mean_size": 11.8, "mean_absolute_difference_in_changes_between_members_as_percent_of_their_mean_size": 11.8}, "LDA against r²SCAN+rVV10": {"on_each_member's_sign": {"agree": 2, "disagree": 0}, "on_each_pair's_order": {"agree": 1, "disagree": 0}, "mean_difference": -32.1, "mean_absolute_difference_as_percent_of_the_mean_size": 12.9, "mean_absolute_difference_in_changes_between_members_as_percent_of_their_mean_size": 2.7}, "one-shot HSE06 against r²SCAN+rVV10": {"on_each_member's_sign": {"agree": 2, "disagree": 0}, "on_each_pair's_order": {"agree": 1, "disagree": 0}, "mean_difference": 11.6, "mean_absolute_difference_as_percent_of_the_mean_size": 13.4, "mean_absolute_difference_in_changes_between_members_as_percent_of_their_mean_size": 13.4}}}, {"quantity": "the energy of the change from the bare film, against free HF at 0 K, in eV for each (HF taken up)", "methods_and_checks": ["Single points, in VASP unless another code is named, on r²SCAN+rVV10 structures that the learned potential PET-MAD searched, at 0 K with static nuclei. One-shot HSE06 is HSE06's energy and levels on r²SCAN+rVV10's orbitals, without self-consistency. It hasn't been checked against measurements. A search with twice the effort, from another seed, found a lower form, by over 0.02 J/m², in 3 of 34 films with an ending or moved ions that keep their phase. The largest gain was 0.09 J/m², or 8% of their mean surface energy. The records give the forms so found, but a film with no such start may have missed as much."], "members": [{"member": "1 × (HF taken up) on each face", "r²SCAN+rVV10": -3.251, "r²SCAN": -3.173, "PBEsol": -2.946, "LDA": -3.233, "one-shot HSE06": -2.985}, {"member": "3 × (HF taken up) on each face", "note": "It was cut through a plane of cations, which left at least one face grooved or stepped, with its outer plane only partly filled. Its layers here are equal groups of cations in order of their heights as cut, and one may span two planes. It lies on another cut of the crystal than the one that breaks the fewest bonds, on which it ended higher or left its phase. Like films may lie on either cut, and a difference between them can be mainly due to that. The bare film that its change counts from lies on another cut of the crystal, so that change includes rearranging the film from one cut to the other.", "r²SCAN+rVV10": -2.741, "r²SCAN": -2.651, "PBEsol": -2.443, "LDA": -2.78, "one-shot HSE06": -2.43}], "agreement": {"margin": 0.03, "all methods": {"on_each_member's_sign": {"agree": 2, "disagree": 0}, "on_each_pair's_order": {"agree": 1, "disagree": 0}}, "r²SCAN against r²SCAN+rVV10": {"on_each_member's_sign": {"agree": 2, "disagree": 0}, "on_each_pair's_order": {"agree": 1, "disagree": 0}, "mean_difference": 0.084, "mean_absolute_difference_as_percent_of_the_mean_size": 2.8, "mean_absolute_difference_in_changes_between_members_as_percent_of_their_mean_size": 2.4}, "PBEsol against r²SCAN+rVV10": {"on_each_member's_sign": {"agree": 2, "disagree": 0}, "on_each_pair's_order": {"agree": 1, "disagree": 0}, "mean_difference": 0.301, "mean_absolute_difference_as_percent_of_the_mean_size": 10.1, "mean_absolute_difference_in_changes_between_members_as_percent_of_their_mean_size": 1.4}, "LDA against r²SCAN+rVV10": {"on_each_member's_sign": {"agree": 2, "disagree": 0}, "on_each_pair's_order": {"agree": 1, "disagree": 0}, "mean_difference": -0.0105, "mean_absolute_difference_as_percent_of_the_mean_size": 1.0, "mean_absolute_difference_in_changes_between_members_as_percent_of_their_mean_size": 11.2}, "one-shot HSE06 against r²SCAN+rVV10": {"on_each_member's_sign": {"agree": 2, "disagree": 0}, "on_each_pair's_order": {"agree": 1, "disagree": 0}, "mean_difference": 0.288, "mean_absolute_difference_as_percent_of_the_mean_size": 9.6, "mean_absolute_difference_in_changes_between_members_as_percent_of_their_mean_size": 8.8}}}]}